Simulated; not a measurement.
{"film": "amorphous In–Ga–Zn oxide (In:Ga:Zn = 4:2:3)", "defect": "one H in an oxygen vacancy", "method": "Plane-wave PAW DFT in VASP 6.6.1, with the potentials In_d, Ga_d_GW, Zn, O and H, at 450 eV, in a periodic amorphous cell of about 72 metal atoms, made self-consistent at the one k-point (¼, ¼, ¼). Each run begins with a rough one in PBEsol, which in a charged cell gives a BRMIX warning, as it starts from neutral atoms. Every run is a single point at a structure that r²SCAN relaxed in our DFT code, in a cell that a learned potential had quenched. A defect's structure is a minimum from a search about one site. It needn't be the lowest there, nor its charge the stable one. The cell has one defect for about 100 O, and a uniform background cancels any charge. Its O are matched to the perfect film's by the least movement, which also names any vacant site, and a distance from the defect is from the nearest of that site and its H. r²SCAN and LAK are meta-GGAs, and HSE06 is a screened hybrid. A quadrupole coupling, as NMR sees it, is C_Q = eQV_zz/h, where V_zz is the largest principal value in size of the electric field gradient at the nucleus, with the atoms at rest and no spin. η is that tensor's asymmetry, from 0 to 1, and near 1 the sign of C_Q means little. Q is 2.85783 for ²H, −25.58 for ¹⁷O, 772 for ¹¹⁵In, 107 for ⁷¹Ga and 122 for ⁶⁷Zn, in mb (Pyykkö, Mol. Phys. 116, 1328, 2018), the last good to 8%. The cores are frozen, so their polarisation is left out. The atoms described are any H, any hydroxyl's O, the nearest metal to any H on metal and, where electrons are trapped, the nearby metal or pair of metals whose spheres gain most s electrons in r²SCAN. Beside an H, those must also match the metals that hold the electrons in our DFT code. If that leaves no O or no metal, the most changed one is added, which is that within 4 Å whose 1s level the defect moves most, up or down. In, Ga and Zn count as bonded to O within 2.65, 2.35 and 2.5 Å, and to H within 2.45, 2.2 and 2.25, and H to O within 1.3.", "film's_making": "The film is modelled by 6 cubic, periodic and stoichiometric cells of 168 atoms, with no surface and no hydrogen of their own. A learned potential cooled each from a melt, at 10 K/ps from 1,900 to 700 K, at no pressure. 2 more of this film's cells were dropped for beginning to crystallise. r²SCAN relaxed the cells to zero pressure, though a cube keeps a shear stress of about 1 GPa, and aged them: it put a vacancy (neutral, and +2) or a proton at each O, or a hydride beside each metal atom, relaxed, undid that and relaxed again, and kept any form that was over 0.04 eV lower with no O–O or metal–metal bond. A wider search can still find lower ones. A sputtered or ALD film isn't made so, and its structure may differ.", "known_errors": "Against PySCF's r²SCAN with all electrons in 11 small molecules, the gradients at In, Ga and Zn were on average 10 to 12% too small with the usual potentials, and 2 to 4% with semicore ones, which free the next s and p shells. With either they were about 4% too small at O, and 3% too large at H. In four cells of amorphous InGaZnO₄, semicore potentials raised In's by 10%, Ga's by 9% and Zn's by 4%. No value here is corrected for that. In five defects' cells with the usual potentials, a cutoff of 600 eV or four k-points moved an element's in r²SCAN by under 1% on average. No larger cell was tried, and no second code has repeated a film.", "lab_check": "Against seven measured couplings of Zn, Ga and O in crystalline oxides and hydroxides, r²SCAN's median miss was 20%, which misses our bar of 15%, LAK's 20% and HSE06's 18%. r²SCAN's were 20 to 26% too small at three Ga, 43% at the one Zn, and up to 17% too large at three O. With semicore potentials, which we tried afterwards, its median miss was 18%. We found none at In or H, or in a film.", "series": "Quadrupole couplings: single H atoms in oxygen vacancies in amorphous In–Ga–Zn oxide (In:Ga:Zn = 4:2:3)", "cell": {"name": "cell 4, site 80", "atoms_with_no_defect": "In32 Ga16 Zn24 O96", "side_Å": 12.96, "film's_density_g/cm³": 6.04}, "charge": "+1", "hydrogen_is": "H on metal", "metals_about_the_vacant_site_in_the_perfect_film": "In3Zn", "atoms_within_4_Å_of_the_defect_or_described_below,_by_their_numbers_in_this_cell,_xyz_in_Å": "the vacant site: 0.17 0.24 -0.38; H 167: 0.00 0.00 0.00; Zn 64: 0.35 0.14 1.58; In 28: -1.23 -0.37 -1.55; O 116: 0.68 -0.29 -2.54; In 7: 1.66 -1.60 -1.12; O 149: -1.46 1.16 1.95; O 114: -0.24 -2.53 -1.04; O 138: 1.76 2.52 -0.33; O 128: 2.70 -0.74 0.52; O 75: -1.39 1.80 -2.32; O 150: -2.94 0.40 -0.61; In 12: -0.10 3.19 -1.27; O 163: 0.74 -1.50 2.66; Zn 60: -2.92 0.13 1.31; O 127: -2.38 -1.67 1.63; O 112: 1.02 1.48 2.88; Zn 69: 1.32 1.19 -3.65; O 100: -0.29 3.73 0.76; Zn 67: -0.98 -2.45 2.67; In 30: 1.69 3.10 1.69; Zn 68: -1.94 3.01 1.43; O 148: 0.82 3.07 -3.11", "nuclei": [{"nucleus": "²H of atom 167", "is": "an H on metal", "neighbours_(and_how_many_O_each_metal_has)": "Zn at 1.62 Å (3 O), In at 2.01 Å (5 O); nearest O at 2.65 and 2.70 Å", "C_Q_MHz": {"r²SCAN": 0.075, "LAK": 0.077, "HSE06": 0.077}, "η": {"r²SCAN": 0.14, "LAK": 0.15, "HSE06": 0.13}}, {"nucleus": "¹⁷O of atom 127", "is": "the most changed O within 4 Å", "neighbours_(and_how_many_O_each_metal_has)": "Ga at 1.81 Å (4 O), Zn at 1.90 Å (4 O), Zn at 1.91 Å (4 O)", "from_the_defect_Å": 3.33, "in_the_perfect_film": "Ga at 1.85 Å (4 O), Zn at 1.99 Å (4 O), Zn at 2.01 Å (4 O), In at 2.29 Å (5 O)", "moved_from_there_Å": 0.63, "in_the_perfect_film_in_r²SCAN": {"C_Q_MHz": 2.03, "η": 0.94}, "C_Q_MHz": {"r²SCAN": 4.67, "LAK": 4.29, "HSE06": 4.88}, "η": {"r²SCAN": 0.8, "LAK": 0.85, "HSE06": 0.79}}, {"nucleus": "⁶⁷Zn of atom 64", "is": "the nearest metal to an H on metal", "neighbours": "O at 1.98, 2.00 and 2.12 Å; H at 1.62 Å; nearest metal In at 3.02 Å", "from_the_defect_Å": 1.62, "in_the_perfect_film": "O at 1.94, 2.00, 2.02 and 2.14 Å; nearest metal In at 3.04 Å", "moved_from_there_Å": 0.07, "in_the_perfect_film_in_r²SCAN": {"C_Q_MHz": 24.5, "η": 0.84}, "C_Q_MHz": {"r²SCAN": 26.8, "LAK": 27.3, "HSE06": 27.3}, "η": {"r²SCAN": 0.73, "LAK": 0.72, "HSE06": 0.74}}], "other_atoms_within_4_Å": {"columns": "the atom (and its neighbours), its distance from the defect in Å, C_Q in MHz in the perfect film in r²SCAN, the same here in r²SCAN, LAK and HSE06, and η here in r²SCAN", "rows": ["In 28 (5 O and 1 H, was 5 O) 1.92 325 -248 -246 -266 0.93", "O 116 (In2Zn, was InZn2) 2.29 4.09 4.83 4.48 5.07 0.56", "In 7 (5 O, was 6 O) 2.48 -130 236 233 247 0.55", "O 149 (InZn3) 2.70 -1.96 -2.17 -2.07 -2.35 0.53", "O 114 (In4) 2.74 -2.39 -2.36 -2.20 -2.52 0.54", "O 138 (In2Ga) 2.78 4.47 4.12 3.72 4.38 0.18", "O 128 (In2Ga) 2.85 3.86 3.81 3.55 4.04 0.13", "O 75 (In3Zn, was In2Zn) 2.94 3.32 -2.29 -2.30 -2.26 0.80", "O 150 (In3Zn) 3.03 -2.78 -3.51 -3.35 -3.69 0.71", "In 12 (5 O) 3.09 228 -293 -290 -311 0.85", "O 163 (In2Zn2) 3.14 2.72 2.80 2.66 2.92 0.31", "Zn 60 (4 O) 3.21 -23.1 14.4 14.6 14.8 0.55", "O 112 (In2Zn2) 3.39 -2.17 -2.13 -1.98 -2.33 0.37", "Zn 69 (4 O) 3.59 -19.7 -14.9 -15.3 -15.6 0.28", "O 100 (In2Zn2) 3.70 -2.54 -2.69 2.61 -2.82 0.99", "Zn 67 (4 O) 3.76 -14.1 9.5 9.7 9.8 0.64", "In 30 (5 O) 3.84 237 267 264 282 0.66", "Zn 68 (4 O) 3.86 35.4 34.6 35.1 34.9 0.46", "O 148 (InGaZn) 3.99 5.43 4.21 3.92 4.38 0.46"]}, "run_times": ["r²SCAN ground state, with core levels and field gradients, in VASP, 2 runs (168 atoms): 431 to 640 s each on 16 vCPUs (AMD EPYC, Intel Xeon).", "LAK ground state, with core levels and field gradients, in VASP (168 atoms): 1,170 s on 16 vCPUs (AMD EPYC).", "HSE06 ground state, with core levels and field gradients, in VASP (168 atoms): 2,036 s on 16 vCPUs (Intel Xeon)."]}